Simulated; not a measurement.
{"formula": "Cs3Li2I5", "space_group": "Imm2", "property": "band gap", "method": {"name": "HSE06, without phonons or spin–orbit coupling, but for the values that name the coupling", "program": "dft"}, "notes": ["The change that spin–orbit coupling makes to the gap is from HSE06 made self-consistent with it."], "values": {"band_gap_eV": 4.78, "gap_type": "direct", "valence_top_at": "Γ", "conduction_bottom_at": "Γ", "least_direct_gap_eV": 4.78, "band_gap_with_spin_orbit_eV": 4.55, "least_direct_gap_with_spin_orbit_eV": 4.55}, "structure": {"cell": {"a": 4.644, "b": 27.165, "c": 6.468}, "sites": [["Cs", "2a", 0, 0, 0], ["Cs", "4d", 0, 0.1179, 0.4985], ["Li", "4d", 0, 0.2836, 0.4574], ["I", "2b", 0, 0.5, 0.0008], ["I", "4d", 0, 0.2699, 0.0269], ["I", "4d", 0, 0.384, 0.5038]], "relaxed_in": "r²SCAN+rVV10", "starting_structure": "a calculated one from the Open Quantum Materials Database"}, "ground_state": {"method": "r²SCAN+rVV10", "program": "dft", "energy_above_hull_meV_per_atom": 1, "band_gap_eV": 4.41, "band_gap_with_spin_orbit_eV": 4.2, "magnetic_order": "none"}, "notes_on_the_results": {"on_the_method": {"known_error": "In our tests on ten ionic halides to which it gave 4 to 6 eV, HSE06 was 1.1 to 2.6 eV narrower than the measured band gap."}}, "run_times": {"this_property": ["HSE06 single point with band energies (10 atoms, 15 k-points, bands at 4 k-points): 19 s on 16 vCPUs (Intel Xeon).", "HSE06 single point (10 atoms, 15 k-points): 16 s on 16 vCPUs (Intel Xeon).", "HSE06+SOC single point (10 atoms, 15 k-points): 64 s on 16 vCPUs (Intel Xeon).", "Together these used 26 vCPU-minutes."]}}